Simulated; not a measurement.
{"formula": "BaSO4", "space_group": "Pnma", "property": "relaxed structure and ground state", "method": {"name": "B3LYP", "program": "dft", "in_general": "The crystal is relaxed with density functional theory in a plane-wave PAW code, using B3LYP, a hybrid functional that was fitted to molecules, with a fifth of exact exchange, with spin. DFT starts from a learned potential's guess (PET-MAD or PET-OMat) where that lies near the starting structure, and from the starting structure too where the guess goes far. A few collinear magnetic orders are tried wherever a moment survives, and the relaxation keeps the starting symmetry unless such an order lowers it. All this is at 0 K, for perfectly ordered crystals, without zero-point energy, spin–orbit coupling, a Hubbard U or long-range dispersion forces. Here r²SCAN relaxes each crystal first and searches its magnetic orders. B3LYP then relaxes it again on a coarser k-mesh, and its energy is corrected to the usual mesh by the change that r²SCAN shows between the two. In HSE06, where we tested it, that leaves an error of about 2 meV per atom in an insulator, and up to 20 in a metal. Where both functionals give a crystal no moments and a gap of over 0.15 eV, and r²SCAN shows that the coarser mesh displaces its structure, that is corrected in the same way."}, "structure": {"cell": {"a": 8.981, "b": 5.597, "c": 7.266}, "sites": [["Ba", "4c", 0.1861, 0.25, 0.1564], ["S", "4c", 0.0605, 0.25, 0.6887], ["O", "4c", 0.1789, 0.25, 0.5474], ["O", "4c", 0.4109, 0.25, 0.8922], ["O", "8d", 0.0788, 0.0343, 0.8076]], "relaxed_in": "B3LYP", "starting_structure": "a measured one from the Crystallography Open Database", "before_relaxation": {"space_group": "Pnma", "cell": {"a": 8.881, "b": 5.454, "c": 7.157}, "sites": [["Ba", "4c", 0.1845, 0.25, 0.1584], ["S", "4c", 0.0625, 0.25, 0.691], ["O", "4c", 0.1824, 0.25, 0.5501], ["O", "4c", 0.412, 0.25, 0.8927], ["O", "8d", 0.0806, 0.0301, 0.8111]]}}, "values": {"volume_Å3_per_atom": 15.22, "density_g_per_cm3": 4.24, "formation_energy_eV_per_atom": -2.346, "band_gap_eV": 8.15, "least_direct_gap_eV": 8.22, "magnetic_order": "none"}, "measured": ["Measured at 293 K: a = 8.881 Å, b = 5.454 Å and c = 7.157 Å (Paulsen et al., Zeitschrift für Kristallographie - New Crystal Structures, 2023; COD 8107510). The relaxed volume is 5.4% larger. In the measured cell, the relaxed fractional coordinates put every atom within 0.04 Å of its measured place."], "notes_on_the_results": {"notes": ["Relaxed BaSO₄: space group Pnma, 24 atoms in the primitive cell, 15.22 Å³ per atom, 4.24 g/cm³", "Neighbours: Ba has 12 O at 2.79 to 3.39 Å. S has 4 O (1 at 1.47, 1 at 1.48 and 2 at 1.49 Å). O1 has 1 S at 1.48 Å and 3 Ba (1 at 2.84 and 2 at 3.15 Å). O2 has 1 S at 1.47 Å and 3 Ba (1 at 2.79 and 2 at 3.39 Å). O3 has 1 S at 1.49 Å and 3 Ba (1 at 2.86, 1 at 2.87 and 1 at 2.97 Å). The shortest Ba–S distance is 3.58 Å.", "Formation energy: −2.346 eV per atom, from bcc Ba (space group Im-3m), orthorhombic S₈ (space group Fddd) and O₂ molecules.", "Magnetism: no moments.", "r²SCAN had relaxed the crystal to 14.52 Å³ per atom.", "Band gap (B3LYP): 8.15 eV, indirect, from a point near k = (0, 0, 0.36) to Γ. The least direct gap is 8.22 eV, at Γ. On this structure r²SCAN's gap is 6.74 eV, and its least direct gap is 6.82 eV. Here k is in the reciprocal axes of the conventional cell."]}, "run_times": {"this_calculation": ["The learned potential PET-MAD, first guess at the structure, which DFT may not use (24 atoms): 11 s on 4 vCPUs (Intel Xeon).", "r²SCAN single point, 3 runs (24 atoms): from 5 s (12 k-points) to 34 s (120 k-points) on 4 vCPUs, summing to 72 s.", "r²SCAN single point (24 atoms, 120 k-points): 6 s on 16 vCPUs (AMD EPYC).", "r²SCAN relaxation (24 atoms, 36 k-points, 7 steps): 65 s on 4 vCPUs (Intel Xeon 6975P-C).", "B3LYP relaxation (24 atoms, 12 k-points, 8 steps): 3.3 min on 16 vCPUs (AMD EPYC).", "r²SCAN single point with band energies (24 atoms, 24 k-points, bands at 53 k-points): 11 s on 16 vCPUs (AMD EPYC).", "r²SCAN single point with band energies (24 atoms, 24 k-points, bands at 19 k-points): 13 s on 4 vCPUs (AMD EPYC).", "B3LYP single point with band energies (24 atoms, 16 k-points, bands at 1 k-point): 58 s on 16 vCPUs (AMD EPYC).", "Together these used 83 vCPU-minutes."]}}